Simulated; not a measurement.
{"formula": "Zr5O2N5", "space_group": "C2/m", "property": "Bader charges", "method": {"name": "r²SCAN, with Bader's analysis of the density", "program": "our DFT code", "known_error": "In our tests on over 100 crystals, our DFT code's and VASP's mean charges of an element differed by 0.01 e in the median, and by about 0.3 e at most, in perchlorates, where our DFT code's match a calculation with all the electrons."}, "notes": ["Sites are numbered by element in the order of the structure's list, and are given only where an element's atoms differ by 0.05 e or more.", "A Bader charge is not an oxidation state: in a salt it's usually smaller, and in an alloy it also counts how the atoms share the space.", "Our own script averages the atoms' charges, and gives any maximum of the density on a bond between two like atoms of a non-metal or metalloid to those atoms.", "Electrons between the atoms, as in an electride, count as an atom's unless the density has a maximum there."], "caution": "The crystal's structure or ground state is in some doubt; see the notes after the results.", "values": {"mean_charges_e": {"Zr": 2.33, "O": -1.4, "N": -1.77}, "charges_of_unlike_sites_e": {"Zr1": 2.33, "Zr2": 2.31, "Zr3": 2.36}, "mean_basin_volumes_Å3": {"Zr": 10.7, "O": 12.1, "N": 13.2}}, "structure": {"cell": {"a": 10.513, "b": 3.095, "c": 9.174, "beta": 105.72}, "sites": [["Zr", "2a", 0, 0, 0], ["Zr", "4i", 0.1126, 0, 0.4232], ["Zr", "4i", 0.2979, 0, 0.1912], ["O", "4i", 0.0456, 0, 0.7878], ["N", "2d", 0, 0.5, 0.5], ["N", "4i", 0.2631, 0, 0.6466], ["N", "4i", 0.3434, 0, 0.9463]], "relaxed_in": "r²SCAN", "starting_structure": "a calculated one from the Materials Project"}, "ground_state": {"method": "r²SCAN", "program": "our DFT code", "energy_above_hull_meV_per_atom": 58, "magnetic_order": "none"}, "notes_on_the_results": {"notes": ["The remaining notes are on the crystal's structure and ground state.", "The crystal's relaxation began in space group Cm with 12 atoms in the primitive cell, and ended within 0.03 Å of the higher symmetry of space group C2/m.", "Learned potentials relaxed some other structures of this formula and put them higher, and DFT didn't calculate them, so one may still be lower."]}, "run_times": {"this_property": ["Our DFT code, r²SCAN single point with Bader charges (12 atoms, 750 k-points): 12 s on 16 vCPUs (AMD EPYC)."]}}